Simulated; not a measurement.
{"property": "formation energy and charge levels of a defect in a 2D semiconductor or insulator", "host": "monolayer TiS₃ (ZrSe₃ type)", "formula": "TiS3", "defect": "Nb on a site of Ti", "symbol": "Nb_Ti", "series": ["Atoms on a site of Ti, in monolayer TiS₃, with what is put in changing", "Monolayers with Nb on the site of a cation, with the host changing"], "method": "Plane-wave PAW DFT in our DFT code, on a free-standing monolayer that repeats only in its plane, with no symmetry and no vibrations. r²SCAN+rVV10 made 70 rough relaxations in a cell of 64 sites at one k-point, from different sites, remade bonds, random moves and net spins, and from the lowest neutral shapes among 120 relaxations in the learned potential PET-MAD and in another. r²SCAN+rVV10 relaxed the lowest few at each charge in the main cell of 192 sites at Γ, and HSE06, which has no dispersion here, relaxed the lowest few of those, and each charge's shape at the next. r²SCAN+rVV10 also tried HSE06's lowest. rev-vdW-DF2 relaxed only r²SCAN+rVV10's lowest, or failing that HSE06's. Each of these three functionals has its own lattice, which is held. Forces were brought under 0.025 eV/Å. The charges from −2 to +2 were tried. The screened hybrid is a single point on HSE06's structure. It is r²SCAN with a share of exact exchange that follows the sheet's calculated screening, from 8% at short range to 100% at long range. Spin–orbit coupling is only in the values that name it, which are single points with any moment along the normal. Each listed charge's lowest state in the main cell was tested by our DFT code's search for lower electronic states. A charged cell is corrected to a lone defect by our own form of the dielectric-slab correction (after Komsa and others, Phys. Rev. X 4, 031044), with r²SCAN+rVV10's static polarisabilities and the far atoms' potentials. The large cell has 320 sites.", "lab_check_and_known_error": "This kind missed its lab check for levels, sites and ionisation energies, and passed it for the type of doping. The levels were measured by tunnelling in Mo and W dichalcogenides on substrates, while these sheets are free, and are themselves uncertain by 0.1 to 0.35 eV. With spin–orbit shifts added, HSE06's one-electron levels missed 21 measured depths by 0.30 eV on average (14% of the gap, against a mark of 10%), mostly by being shallower, and ordered 87% of clearly different pairs rightly. Its charge transition levels missed 12 by 0.29 eV (15%), the screened hybrid's by 0.27 (14%), and both ordered only 55% rightly. HSE06 had the measured type of doping in 24 of 26 cases, and the site, shape or spin in 10 of 14, some of them measured on thicker crystals, and two hosts' ionisation energies missed by 3% on average. Before doubtful measurements were set aside those were 25 of 29, 10 of 15 and, for three hosts, 6%. No formation energy was checked against a measurement. In r²SCAN+rVV10, and mostly in Mo and W dichalcogenides, a cell about twice as large moved formation energies and levels by 0.02 eV on average (under 1% of the mean energy or gap), though a shallow carrier's can move by 0.2. In that functional VASP repeated 49 formation energies to 0.02 eV on average (0.7% of their mean size), and 99 levels to under 0.01 eV (0.3% of the gap). In 59 cases from across this kind, a search with three times the starts found an HSE06 state that was over 0.1 eV lower (4% of a typical gap) at 10 of 195 charges, by up to 0.85 eV, though at none in a Mo or W dichalcogenide.", "definitions": "A defect counts as named while its guests stay near their sites and no other atom leaves its own by most of a bond. Other defects of the same atoms, such as swaps, weren't searched in full. Charge transition levels are thermodynamic, between the lowest shapes and spins found at each charge, and include the weakly screened energy of charging a sheet in vacuum. Of the band gaps, only the screened hybrid's and G₀W₀'s have that energy too, so a level just beyond another method's edge (a negative depth) can be inside a free sheet's gap. The screened hybrid's depths can be a few tenths of an eV too large, as its gap is mostly wider than G₀W₀'s and lacks spin–orbit coupling. A substrate or a dielectric would narrow the gap, and make donors and acceptors shallower. A carrier spreads over the cell if its mean weight on the outer half of the atoms is over 60% of that on all. A charge that is only such a carrier isn't counted, and a method that doesn't hold a charge has no value for its levels. A defect that is positive at mid-gap acts as a donor, and one that is negative as an acceptor, while a neutral one may still be a deep trap. There two charges are given where a level lies within 0.1 eV, and a neutral defect's spread carrier counts as given up. The screening length is 2π times the in-plane polarisability. One-electron levels are Kohn–Sham eigenvalues above that method's valence band, aligned by the far atoms with no charge correction. They're among the ten bands on either side of the last filled one, less those that spread over the cell. Without spin or spin–orbit coupling each holds two electrons. HSE06's solid reservoirs have r²SCAN+rVV10's cells, which are scaled to its own minimum unless they hold layers, chains or molecules. In a limit that is rich in one of the host's elements, the monolayer sets the other's, and no further compound is considered. A method in which the monolayer is unstable against its elements has no such limits. Heights count from the bent sheet, and nearest atoms are in Å from the defect's middle, with z along the normal. Moments are Hirshfeld's. A small v is a vacancy.", "notes": ["At the charge +2, r²SCAN+rVV10 didn't hold a further hole at the defect.", "At the charge -2, r²SCAN+rVV10 didn't hold a further electron at the defect.", "In the screened hybrid the charge -1 is stable over less than 0.15 eV, which is within the method's error."], "host_values": {"lattice_constants_Å": {"HSE06": [3.395, 5.007], "r²SCAN+rVV10": [3.401, 5.007], "rev-vdW-DF2": [3.396, 4.993]}, "bonds_in_HSE06_Å": {"S–S": [2.03], "Ti–S": [2.44, 2.47, 2.66]}, "band_gap_eV": {"HSE06": 1.09, "screened hybrid": 1.51, "r²SCAN+rVV10": 0.52, "rev-vdW-DF2": 0.3, "r²SCAN+rVV10 with spin–orbit coupling": 0.52, "G₀W₀ from r²SCAN, on HSE06's structure": 1.37}, "valence_band_from_the_vacuum_eV": {"HSE06": -5.76, "screened hybrid": -6.03, "r²SCAN+rVV10": -5.59, "rev-vdW-DF2": -5.58, "r²SCAN+rVV10 with spin–orbit coupling": -5.59}, "static_screening_length_in_r²SCAN+rVV10_Å": 69.6, "formation_energy_eV_per_formula_unit": {"HSE06": -4.48, "r²SCAN+rVV10": -4.47, "rev-vdW-DF2": -4.16}}, "formation_energy_when_neutral_eV": {"from bcc Nb and hcp Ti": {"HSE06": 0.76, "r²SCAN+rVV10": 0.73, "rev-vdW-DF2": 0.65, "r²SCAN+rVV10 in the large cell": 0.76}, "on the two limits": "They are lower bounds, since a guest's own compounds with the host's elements may form first, which can raise them by several eV.", "Ti-rich, with Nb from bcc Nb": {"HSE06": 0.76, "r²SCAN+rVV10": 0.73, "rev-vdW-DF2": 0.65}, "S-rich, with Nb from bcc Nb": {"HSE06": -3.72, "r²SCAN+rVV10": -3.74, "rev-vdW-DF2": -3.51}}, "charge_with_the_Fermi_level_at_mid_gap": {"HSE06": "0", "screened hybrid": "0", "r²SCAN+rVV10": "0", "rev-vdW-DF2": "0"}, "charges_stable_within_the_gap": {"HSE06": [1, 0], "screened hybrid": [1, 0, -1]}, "charge_transition_levels": [{"transition": "(+1/0)", "from_the_vacuum_eV": {"HSE06": -5.36, "screened hybrid": -5.42, "r²SCAN+rVV10": -5.49, "rev-vdW-DF2": -5.64, "r²SCAN+rVV10 with spin–orbit coupling": -5.49, "r²SCAN+rVV10 in the large cell": -5.46}, "above_the_valence_band_eV": {"HSE06": 0.4, "screened hybrid": 0.61, "r²SCAN+rVV10": 0.1, "rev-vdW-DF2": -0.06, "r²SCAN+rVV10 with spin–orbit coupling": 0.1, "r²SCAN+rVV10 in the large cell": 0.13}, "below_the_conduction_band_eV": {"HSE06": 0.69, "screened hybrid": 0.9, "r²SCAN+rVV10": 0.42, "rev-vdW-DF2": 0.36, "r²SCAN+rVV10 with spin–orbit coupling": 0.42, "r²SCAN+rVV10 in the large cell": 0.39}}, {"transition": "(0/-1)", "caution": "Some of these results are doubtful; see the notes after them.", "from_the_vacuum_eV": {"HSE06": -4.36, "screened hybrid": -4.53}, "above_the_valence_band_eV": {"HSE06": 1.41, "screened hybrid": 1.5}, "below_the_conduction_band_eV": {"HSE06": -0.31, "screened hybrid": 0.01}, "notes_on_the_results": {"caution": ["At the charge -1 the carrier is lower when spread over the cell in HSE06, where a higher state that holds it is counted."]}}], "agreement_of_the_methods": "HSE06, r²SCAN+rVV10 and rev-vdW-DF2 agree on the sign of the formation energy from the elements, and span 0.11 eV, or 14% of the largest. HSE06, screened hybrid, r²SCAN+rVV10 and rev-vdW-DF2 agree on its charge at mid-gap. From the vacuum, the 4 functionals' (+1/0) levels span 0.28 eV, or 26% of HSE06's gap. From the vacuum, the 2 functionals' (0/-1) levels span 0.17 eV, or 16% of HSE06's gap.", "states": [{"charge": 1, "method": "HSE06", "net_spin_μB": 0, "structure": "One Nb lies on a site of Ti, with 8 S at 2.45 (×2), 2.51 (×4) and 2.62 (×2) Å and 2 Ti at 3.44 Å.", "Bader_charges_e": ["Nb +1.99"], "one_electron_levels_in_the_gap_eV": {"HSE06": ["0.89: empty, 47% on Ti, 33% on S, 20% on Nb"], "r²SCAN+rVV10 with spin–orbit coupling": ["0.36 (×2): empty"]}, "charge_correction_eV": 0.71, "nearest_atoms": ["Nb 0.00 0.00 1.28", "S 1.71 0.00 -0.47", "S -1.71 0.00 -0.47", "S 1.71 1.01 2.81", "S 1.71 -1.01 2.81", "S -1.71 -1.01 2.81", "S -1.71 1.01 2.81", "S 0.00 2.48 0.43", "S 0.00 -2.48 0.43", "Ti 3.44 0.00 1.31", "Ti -3.44 0.00 1.31"]}, {"charge": 0, "method": "HSE06", "net_spin_μB": 1, "structure": "One Nb lies on a site of Ti, with 8 S at 2.49 (×2), 2.53 (×4) and 2.64 (×2) Å and 2 Ti at 3.37 Å.", "largest_moments_μB": ["Nb 0.54", "Ti 0.11", "Ti 0.11"], "Bader_charges_e": ["Nb +1.85"], "one_electron_levels_in_the_gap_eV": {"HSE06": ["0.35: up, filled, 39% on Nb, 35% on S, 26% on Ti"], "r²SCAN+rVV10 with spin–orbit coupling": ["0.34: filled"]}, "nearest_atoms": ["Nb 0.00 0.00 1.32", "S 1.74 0.00 -0.47", "S -1.74 0.00 -0.47", "S 1.72 1.01 2.88", "S 1.72 -1.01 2.88", "S -1.72 1.01 2.88", "S -1.72 -1.01 2.88", "S 0.00 -2.49 0.43", "S 0.00 2.49 0.43", "Ti 3.37 0.00 1.33", "Ti -3.37 0.00 1.33"]}, {"charge": -1, "method": "HSE06", "net_spin_μB": 0, "structure": "One Nb lies on a site of Ti, with 8 S at 2.48 (×2), 2.53 (×4) and 2.65 (×2) Å and 2 Ti at 3.35 Å.", "one_electron_levels_in_the_gap_eV": {"HSE06": ["0.91: filled, 48% on Ti, 33% on S, 19% on Nb"]}, "charge_correction_eV": 0.68, "nearest_atoms": ["Nb 0.00 0.00 1.31", "S -1.72 0.00 -0.48", "S 1.72 0.00 -0.48", "S 1.71 1.01 2.88", "S 1.71 -1.01 2.88", "S -1.70 -1.01 2.88", "S -1.71 1.01 2.88", "S 0.00 2.49 0.42", "S 0.00 -2.49 0.42", "Ti -3.35 0.00 1.33", "Ti 3.35 0.00 1.33"]}], "lowest_neutral_shapes_of_the_search": [{"method": "r²SCAN+rVV10, roughly, in the small cell", "above_the_lowest_eV": 0.0, "net_spin_μB": 1, "structure": "One Nb lies on a site of Ti, with 8 S at 2.50 (×2), 2.54 (×4) and 2.65 (×2) Å and 2 Ti at 3.35 and 3.37 Å."}, {"method": "r²SCAN+rVV10, roughly, in the small cell", "above_the_lowest_eV": 1.8, "net_spin_μB": 1, "structure": "One S lies 0.65 Å beyond the sheet's outer plane of atoms, in line with a site of S on the sheet's far side along the normal, with 1 S at 2.06 Å and 1 Ti at 2.40 Å. One Nb lies 0.06 Å inwards and 0.12 Å sideways from a site of Ti, with 7 S at 2.33, 2.46, 2.49, 2.51 (×2), 2.61 and 2.63 Å and 2 Ti at 3.27 and 3.50 Å. A site of S is empty, and around it S–Ti is 2.43 Å, against 2.49 Å in the perfect sheet. Those two sites are 2.49 Å apart."}], "run_times": ["r²SCAN+rVV10 single point in our DFT code (64 atoms): 19 s on 4 vCPUs (AMD EPYC).", "r²SCAN+rVV10 rough relaxations of the search, up to eight in turn, in our DFT code, 16 runs (64 atoms): 64 to 3,244 s each on 4 vCPUs (AMD EPYC, Intel Xeon).", "relaxations with a learned potential, and not DFT (64 atoms): 6 s on one shared H100.", "relaxations with the learned potential PET-MAD, and not DFT (64 atoms): 78 s on 16 vCPUs (Intel Xeon).", "r²SCAN+rVV10 single point in our DFT code, 4 runs (192 atoms): 58 to 177 s each on 16 vCPUs (AMD EPYC, Intel Xeon).", "r²SCAN+rVV10 relaxation in our DFT code, 7 runs (192 atoms): 98 to 427 s each on 16 vCPUs (AMD EPYC, Intel Xeon).", "HSE06 single point in our DFT code (192 atoms): 14 s on one H200.", "HSE06 relaxation in our DFT code, 3 runs (192 atoms): 13 to 17 s each on one H200.", "HSE06 search for a lower electronic state in our DFT code, 3 runs (192 atoms): 46 to 80 s each on one H200.", "r²SCAN+rVV10 search for a lower electronic state in our DFT code, 2 runs (192 atoms): 439 to 613 s each on 16 vCPUs (AMD EPYC, Intel Xeon).", "screened hybrid single point in our DFT code (192 atoms): 42 s on one H200.", "screened hybrid single point with a search for a lower electronic state in our DFT code, 3 runs (192 atoms): 51 to 122 s each on one H200.", "rev-vdW-DF2 single point in our DFT code (192 atoms): 39 s on 16 vCPUs (AMD EPYC).", "rev-vdW-DF2 relaxation with a search for a lower electronic state in our DFT code, 3 runs (192 atoms): 95 to 258 s each on 16 vCPUs (AMD EPYC, Intel Xeon).", "r²SCAN+rVV10 spin–orbit single point in our DFT code (192 atoms): 20 s on one H200.", "r²SCAN+rVV10 spin–orbit single point with a search for a lower electronic state in our DFT code, 2 runs (192 atoms): 23 to 43 s each on one H200.", "r²SCAN+rVV10 single point in our DFT code (320 atoms): 13 s on one H200.", "r²SCAN+rVV10 relaxation in our DFT code, 2 runs (320 atoms): 15 to 19 s each on one H200."]}